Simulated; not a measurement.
{"property": "hyperfine couplings of a paramagnetic defect, as ESR and ENDOR would see them", "host": "β-Ga₂O₃", "formula": "Ga2O3", "defect": "Li on a site of Ga next to S on a site of O", "symbol": "Li_Ga–S_O", "charge": 1, "spin_S": "1/2", "lies_on": "site 1 of Ga's 2 kinds (4 O at a mean 1.84 Å in the crystal) and site 1 of O's 3 kinds (3 Ga at a mean 1.91 Å in the crystal)", "method": "Every coupling is calculated by DFT, and not measured, in the plane-wave PAW program VASP 6.6.1 (a patched build), with the tensors as in Szász, Hornos, Marsman and Gali (Phys. Rev. B 88, 075202). Each is under its method's name: the screened hybrid HSE06; DD-PBE0, an unscreened hybrid with a share of 1/ε∞ = 0.265 of exact exchange (with ε∞ from r²SCAN in our DFT code); the meta-GGA r²SCAN; or the GGA PBEsol. With less exact exchange a trapped carrier tends to spread further. The cell has 170 sites, on r²SCAN's lattice from our DFT code, with the Γ point alone, a cutoff of 435 eV and the PAW files Ga_d_GW, Li_sv_GW, O and S_GW. The starting structure and the spin came from an earlier search over sites, shapes and spins, in r²SCAN and HSE06 in our DFT code. HSE06 relaxed it at that spin, aiming at forces under 0.05 eV/Å. Each method was then made self-consistent at that one structure and spin, from HSE06's orbitals. The contact term includes VASP's perturbative term for the core's polarisation at O, which VASP finds with a GGA's potential in every method. It leaves out the frozen core's polarisation at Ga and S. The calculation is scalar-relativistic, with no spin–orbit coupling, and so has no g shift and no orbital term. It has no vibrations either. Nuclear spins, moments and abundances are from EasySpin's table, after Stone (IAEA INDC(NDS)-0658 and 0650).", "lab_check": "For nuclei other than transition-metal guests' own, the method passed its check against 73 measured couplings of 45 centres: HSE06's median error in a coupling's size was 7%, with 65 within 30%. DD-PBE0's was 7%, r²SCAN's 10% and PBEsol's 19%. HSE06's median error in 16 measured quadrupole couplings' sizes was 8%, and 58 of 71 centres had the point group of their source's model. Signs weren't checked, and many of the measured values were read from abstracts or from others' tables. Another 8 measured centres have no finished calculation.", "known_error": "In tests in HSE06 on a few centres, the largest coupling of the atom with the most spin changed by up to 7% in a cell twice as large (5 centres, in SiC, AlN, Si₃N₄ and HfO₂), by up to 3% with a higher cutoff and finer grids (9 centres), and by under 1% when relaxed further (10). In the first two of those tests, weaker couplings changed by up to 11% and 6%. All of those were at the Γ point. For five more centres in smaller cells of InGaZnO₄, In₂O₃ and ZnO, three of them at a mean-value point, the higher cutoff and finer grids changed none by over 4%. In narrower gaps the spin reaches further, and the errors are larger: for Se⁺ in Si, in PBEsol, 512 sites on a mesh changed the nearest Si's coupling by about 20%, and a weaker one by over a factor of two. Each PAW file was tested on a few small radicals or free ions, against all-electron X2C in PySCF in the same functional, with the coupling's operator by our own code. Each isotope below has VASP's error in a for the worst test with s-like spin, and for the worst with pure p or d spin, whose a comes from polarisation alone, where there was such a test. Those errors are percentages of the all-electron HSE06 value, and a positive one lies on the side away from zero. With p or d spin, much of r²SCAN's and PBEsol's difference from HSE06 in a is this error in the core's treatment, so b and the atoms' spins compare the functionals more fairly. The field gradients weren't tested in that way. Quadrupole couplings of B, Zn, Ga, Ge and In may be somewhat off. Searching 61 defects again, with three times the random moves, found a lower state at 7 of their 183 stable charges (4%).", "definitions": "Couplings are for H = S·A·I, with the state's whole spin S, and include the sign of the isotope's magnetic moment. The isotropic part a is the contact term. The axial part b is half of the dipolar principal value of largest size, so an axial tensor has a + 2b along its axis and a − b across it. At g = 2, 28.0 MHz splits a line by 1 mT. Vzz is the electric field gradient's principal value of largest size, and η is |Vxx − Vyy|/|Vzz|. In the methods other than HSE06, b and Vzz are from the principal values whose axes lie nearest to HSE06's. An atom's spin is the net spin, in electrons, of all the space that is nearer to it than to any other atom, so a vacancy's is shared among its neighbours. The parts by angular momentum are those within its PAW sphere, which misses much of a diffuse orbital and can take in some of a neighbour's. Places are in Å from the defect's middle. They and the axes are in the Cartesian frame of the primitive cell below. A small v is a vacancy.", "notes": ["In the search this charge was never the lowest, at any Fermi level in the gap, so it would be seen only out of equilibrium, as after light or irradiation.", "The quadrupole coupling of Li may be somewhat too large. "], "structure_in_HSE06": {"in_words": "One Li lies between the sites, with 4 O at 1.79 to 2.22 Å, 1 S at 2.47 Å and 1 Ga at 2.50 Å. One S lies 0.74 Å from a 3-fold site of O, with 1 O at 1.59 Å, 1 Ga at 2.38 Å and 1 Li at 2.47 Å. A 4-fold site of Ga is empty, 1.25 Å from the Li and 1.23 Å from the S. Those two atoms are 2.47 Å apart. Of the host's other atoms, these have drawn apart: O–Ga from 1.94 to 2.79 Å.", "atoms_as_element_x_y_z_spin": ["Li 0.35 0.24 1.16 0.00", "S -0.38 -0.29 -1.14 0.66", "O 0.47 -1.19 -0.13 0.14", "O 1.11 1.59 0.26 0.03", "O -1.43 0.06 1.46 0.01", "O 0.47 1.50 2.99 0.00", "Ga -0.06 -1.61 -3.08 0.00", "O 0.46 -1.43 2.87 0.00", "Ga 1.51 0.02 3.36 0.00", "O 2.76 -0.03 1.97 0.00"]}, "spin_on_all_atoms_by_element": {"HSE06": {"Ga": 0.02, "Li": 0.0, "O": 0.32, "S": 0.66}, "DD-PBE0": {"Ga": 0.02, "Li": 0.0, "O": 0.32, "S": 0.67}, "r²SCAN": {"Ga": 0.02, "Li": 0.0, "O": 0.36, "S": 0.63}, "PBEsol": {"Ga": 0.03, "Li": 0.0, "O": 0.4, "S": 0.57}}, "isotopes": {"³³S": {"I": "3/2", "γ/2π_MHz/T": 3.272, "Q_barn": -0.0678, "natural_abundance_percent": 0.76, "tests_on_radicals": {"with s-like spin": {"all_electron_a_in_HSE06_MHz": 230, "VASP's_error_percent": {"HSE06": 1, "r²SCAN": -3, "PBEsol": 3}}, "with pure p spin": {"all_electron_a_in_HSE06_MHz": 34.3, "VASP's_error_percent": {"HSE06": -1, "r²SCAN": -18, "PBEsol": 18}}, "VASP's_error_in_b_in_HSE06_percent": 0}}, "⁷Li": {"I": "3/2", "γ/2π_MHz/T": 16.548, "Q_barn": -0.04, "natural_abundance_percent": 92.41, "tests_on_radicals": {"with s-like spin": {"all_electron_a_in_HSE06_MHz": 385, "VASP's_error_percent": {"HSE06": -5, "r²SCAN": -7, "PBEsol": -4}}}}, "¹⁷O": {"I": "5/2", "γ/2π_MHz/T": -5.774, "Q_barn": -0.0256, "natural_abundance_percent": 0.038, "tests_on_radicals": {"with s-like spin": {"all_electron_a_in_HSE06_MHz": -275, "VASP's_error_percent": {"HSE06": 3, "r²SCAN": 15, "PBEsol": 6}}, "with pure p spin": {"all_electron_a_in_HSE06_MHz": -58.8, "VASP's_error_percent": {"HSE06": 5, "r²SCAN": 69, "PBEsol": 19}}, "VASP's_error_in_b_in_HSE06_percent": 2}}, "⁶⁹Ga": {"I": "3/2", "γ/2π_MHz/T": 10.248, "Q_barn": 0.171, "natural_abundance_percent": 60.108, "tests_on_radicals": {"with s-like spin": {"all_electron_a_in_HSE06_MHz": 1783, "VASP's_error_percent": {"HSE06": -1, "r²SCAN": -3, "PBEsol": 0}}, "with pure p spin": {"all_electron_a_in_HSE06_MHz": -310, "VASP's_error_percent": {"HSE06": 22, "r²SCAN": 31, "PBEsol": 5}}, "VASP's_error_in_b_in_HSE06_percent": -2}}}, "about_the_shells": "No symmetry was imposed on the runs. The approximate point group has those of the crystal's operations that keep the nearby atoms within 0.07 Å (0.2 Å in a flexible network, if its bonds match), and the main spins and their couplings within 15%, in HSE06 or on a mesh if one was run. Spins and tensors are averaged over it, since the supercell and its k-point often have less symmetry than the defect. Where they split like nuclei by more than that, the group found is too low. A shell is the nuclei of one element that lie about as far from the defect's middle and whose principal values match within about 5% of the largest, by symmetry or by chance. Its values are their mean, and its place, neighbours and axis are those of one of them. Only the defect's own atoms, those with the most spin and the most strongly coupled are given, and none that lies nearly as close to the defect's image in the next cell. The values are for one frozen structure, whose spin can be gathered on fewer atoms than ESR finds. A real centre that hops or tunnels between like distortions shows their average, and one on another of the host's sites may differ.", "approximate_point_group": "C1", "shells": [{"nucleus": "³³S", "count": 1, "role": "the defect's own and the one with the most spin in HSE06", "place_Å": "-0.38 -0.29 -1.14", "neighbours": "1 O at 1.59 Å, 1 Ga at 2.38 Å and 1 Li at 2.47 Å", "spin_on_each_atom": {"HSE06": 0.661, "DD-PBE0": 0.666, "r²SCAN": 0.627, "PBEsol": 0.575}, "spin_in_its_sphere_in_HSE06": {"s": 0.017, "p": 0.43, "d": 0.006}, "isotropic_a_MHz": {"HSE06": 34.1, "DD-PBE0": 33.4, "r²SCAN": 67.8, "PBEsol": 26.3}, "axial_b_MHz": {"HSE06": 73.5, "DD-PBE0": 74.0, "r²SCAN": 69.5, "PBEsol": 63.3}, "principal_values_in_HSE06_MHz": [181, -42.0, -36.8], "axis_of_b_in_HSE06": "0.86 0.44 -0.25", "quadrupole_coupling_eQVzz/h_MHz": {"HSE06": 47.0, "DD-PBE0": 47.2, "r²SCAN": 44.5, "PBEsol": 41.9}, "η_in_HSE06": 0.62}, {"nucleus": "⁷Li", "count": 1, "role": "the defect's own", "place_Å": "0.35 0.24 1.16", "from_the_nearest_atom_with_the_most_spin_Å": 2.47, "neighbours": "4 O at 1.79 to 2.22 Å, 1 S at 2.47 Å and 1 Ga at 2.50 Å", "spin_on_each_atom": {"HSE06": -0.001, "DD-PBE0": -0.001, "r²SCAN": -0.001, "PBEsol": 0.0}, "isotropic_a_MHz": {"HSE06": -0.76, "DD-PBE0": -0.75, "PBEsol": -0.77}, "axial_b_MHz": {"HSE06": 1.11, "DD-PBE0": 1.12, "r²SCAN": 1.04, "PBEsol": 0.95}, "principal_values_in_HSE06_MHz": [-2.01, -1.73, 1.47], "axis_of_b_in_HSE06": "0.18 0.38 0.91", "quadrupole_coupling_eQVzz/h_MHz": {"HSE06": 0.33, "DD-PBE0": 0.33, "r²SCAN": 0.33, "PBEsol": 0.31}, "η_in_HSE06": 0.78}, {"nucleus": "¹⁷O", "count": 1, "place_Å": "0.47 -1.19 -0.13", "from_the_nearest_atom_with_the_most_spin_Å": 1.59, "neighbours": "1 S at 1.59 Å, 1 Ga at 1.94 Å and 1 Li at 1.94 Å", "spin_on_each_atom": {"HSE06": 0.14, "DD-PBE0": 0.14, "r²SCAN": 0.139, "PBEsol": 0.137}, "spin_in_its_sphere_in_HSE06": {"s": 0.003, "p": 0.116}, "isotropic_a_MHz": {"HSE06": -14.5, "DD-PBE0": -14.9, "r²SCAN": -21.9, "PBEsol": -6.63}, "core's_part_of_a_in_HSE06_MHz": 20.8, "axial_b_MHz": {"HSE06": -25.9, "DD-PBE0": -26.0, "r²SCAN": -24.6, "PBEsol": -23.6}, "principal_values_in_HSE06_MHz": [-66.3, 12.4, 10.4], "axis_of_b_in_HSE06": "0.92 0.29 -0.27", "quadrupole_coupling_eQVzz/h_MHz": {"HSE06": -10.1, "DD-PBE0": -10.2, "r²SCAN": -10.1, "PBEsol": -9.38}, "η_in_HSE06": 0.71}, {"nucleus": "¹⁷O", "count": 1, "place_Å": "-2.84 -1.47 -0.58", "from_the_nearest_atom_with_the_most_spin_Å": 2.78, "neighbours": "3 Ga at 1.84 to 1.97 Å", "spin_on_each_atom": {"HSE06": 0.077, "DD-PBE0": 0.076, "r²SCAN": 0.089, "PBEsol": 0.098}, "spin_in_its_sphere_in_HSE06": {"s": 0.004, "p": 0.062}, "isotropic_a_MHz": {"HSE06": -34.1, "DD-PBE0": -34.3, "r²SCAN": -38.2, "PBEsol": -29.6}, "core's_part_of_a_in_HSE06_MHz": 10.2, "axial_b_MHz": {"HSE06": -12.5, "DD-PBE0": -12.3, "r²SCAN": -14.4, "PBEsol": -14.9}, "principal_values_in_HSE06_MHz": [-59.1, -21.7, -21.3], "axis_of_b_in_HSE06": "0.90 0.35 -0.26", "quadrupole_coupling_eQVzz/h_MHz": {"HSE06": 4.21, "DD-PBE0": 4.23, "r²SCAN": 3.92, "PBEsol": 3.81}, "η_in_HSE06": 0.62}, {"nucleus": "⁶⁹Ga", "count": 1, "place_Å": "-0.06 -1.61 -3.08", "from_the_nearest_atom_with_the_most_spin_Å": 2.38, "neighbours": "5 O at 1.93 to 2.07 Å and 1 S at 2.38 Å", "spin_on_each_atom": {"HSE06": -0.003, "DD-PBE0": -0.003, "r²SCAN": -0.005, "PBEsol": -0.001}, "spin_in_its_sphere_in_HSE06": {"s": -0.003, "p": -0.004}, "isotropic_a_MHz": {"HSE06": -52.8, "DD-PBE0": -52.7, "r²SCAN": -65.5, "PBEsol": -51.4}, "axial_b_MHz": {"HSE06": -1.24, "DD-PBE0": -1.26, "r²SCAN": -1.71, "PBEsol": -0.87}, "principal_values_in_HSE06_MHz": [-55.3, -52.0, -51.1], "axis_of_b_in_HSE06": "-0.24 0.64 0.73", "quadrupole_coupling_eQVzz/h_MHz": {"HSE06": 8.78, "DD-PBE0": 8.81, "r²SCAN": 9.11, "PBEsol": 9.02}, "η_in_HSE06": 0.97}, {"nucleus": "⁶⁹Ga", "count": 1, "place_Å": "-0.14 -3.03 -0.11", "from_the_nearest_atom_with_the_most_spin_Å": 2.94, "neighbours": "4 O at 1.81 to 1.94 Å", "spin_on_each_atom": {"HSE06": 0.003, "DD-PBE0": 0.003, "r²SCAN": 0.003, "PBEsol": 0.004}, "spin_in_its_sphere_in_HSE06": {"s": 0.001, "p": 0.003, "d": 0.001}, "isotropic_a_MHz": {"HSE06": 19.3, "DD-PBE0": 19.2, "r²SCAN": 22.1, "PBEsol": 25.9}, "axial_b_MHz": {"HSE06": 2.88, "DD-PBE0": 2.87, "r²SCAN": 2.88, "PBEsol": 3.14}, "principal_values_in_HSE06_MHz": [25.1, 16.6, 16.3], "axis_of_b_in_HSE06": "0.23 0.97 0.06", "quadrupole_coupling_eQVzz/h_MHz": {"HSE06": 46.9, "DD-PBE0": 47.1, "r²SCAN": 45.4, "PBEsol": 44.7}, "η_in_HSE06": 0.71}, {"nucleus": "¹⁷O", "count": 1, "place_Å": "1.11 1.59 0.26", "from_the_nearest_atom_with_the_most_spin_Å": 2.78, "neighbours": "1 Li at 1.79 Å and 2 Ga at 1.79 to 1.84 Å", "spin_on_each_atom": {"HSE06": 0.031, "DD-PBE0": 0.03, "r²SCAN": 0.044, "PBEsol": 0.055}, "spin_in_its_sphere_in_HSE06": {"s": 0.001, "p": 0.026}, "isotropic_a_MHz": {"HSE06": -8.65, "DD-PBE0": -8.62, "r²SCAN": -11.5, "PBEsol": -8.25}, "core's_part_of_a_in_HSE06_MHz": 4.23, "axial_b_MHz": {"HSE06": -5.31, "DD-PBE0": -5.12, "r²SCAN": -7.4, "PBEsol": -8.56}, "principal_values_in_HSE06_MHz": [-19.3, -3.44, -3.24], "axis_of_b_in_HSE06": "0.31 0.51 0.80", "quadrupole_coupling_eQVzz/h_MHz": {"HSE06": -5.74, "DD-PBE0": -5.75, "r²SCAN": -5.52, "PBEsol": -5.43}, "η_in_HSE06": 0.64}, {"nucleus": "¹⁷O", "count": 1, "place_Å": "1.82 1.55 -2.62", "from_the_nearest_atom_with_the_most_spin_Å": 3.22, "neighbours": "3 Ga at 1.84 to 1.90 Å", "spin_on_each_atom": {"HSE06": 0.022, "DD-PBE0": 0.022, "r²SCAN": 0.024, "PBEsol": 0.025}, "spin_in_its_sphere_in_HSE06": {"s": 0.001, "p": 0.015}, "isotropic_a_MHz": {"HSE06": -9.17, "DD-PBE0": -9.23, "r²SCAN": -10.1, "PBEsol": -8.71}, "core's_part_of_a_in_HSE06_MHz": 2.5, "axial_b_MHz": {"HSE06": -3.39, "DD-PBE0": -3.39, "r²SCAN": -3.68, "PBEsol": -3.51}, "principal_values_in_HSE06_MHz": [-15.9, -5.86, -5.7], "axis_of_b_in_HSE06": "0.75 0.47 -0.46", "quadrupole_coupling_eQVzz/h_MHz": {"HSE06": 7.25, "DD-PBE0": 7.24, "r²SCAN": 7.11, "PBEsol": 7.14}, "η_in_HSE06": 0.15}], "agreement_between_methods": {"about": "Each is against HSE06. The overlap is 1 − Σ|s − s′|/Σ(|s| + |s′|) over all atoms, and is 1 where their spins are the same. The counts and the mean are over the shells above that have a principal value of 5 MHz or more in HSE06, and the mean is of the changes' sizes, in the principal value whose axis lies nearest to that of HSE06's largest. DD-PBE0 has nearly HSE06's share of exact exchange in this host, so their agreement is little test.", "DD-PBE0": {"overlap_of_the_atoms'_spins": 1.0, "shells_with_the_same_sign_of_a": "7 of 7", "same_strongest_shell": true, "mean_change_in_the_largest_principal_value_percent": 1}, "r²SCAN": {"overlap_of_the_atoms'_spins": 0.96, "shells_with_the_same_sign_of_a": "7 of 7", "same_strongest_shell": true, "mean_change_in_the_largest_principal_value_percent": 17}, "PBEsol": {"overlap_of_the_atoms'_spins": 0.91, "shells_with_the_same_sign_of_a": "7 of 7", "same_strongest_shell": true, "mean_change_in_the_largest_principal_value_percent": 14}}, "host_crystal": {"space_group": "C2/m", "primitive_cell_Å": ["0.0000 3.0398 0.0000", "-1.3888 0.0000 5.6410", "6.1283 -1.5199 0.0022"], "supercell_matrix": [[-2, -2, -1], [-4, 1, 0], [1, -1, -2]], "nearest_image_Å": 12.6}, "run_times": ["a rough start in PBEsol or PBEsol+U, an HSE06 relaxation, and the couplings in HSE06 and then in the three other methods, in VASP (170 atoms): 5,742 s on 32 vCPUs (Intel Xeon)."]}